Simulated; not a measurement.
{"formula": "AgAlGeSe4", "space_group": "I-4", "property": "Seebeck coefficient against doping and temperature", "of": {"carriers": "holes"}, "method": {"name": "Boltzmann equation at a constant relaxation time, on HSE06's bands with spin–orbit coupling, as our own script fitted them to its levels and r²SCAN's", "program": "The DFT code and BoltzTraP2 26.3.1", "known_error": "In our only tests with gaps over 1 eV in r²SCAN, on three oxides and TiCoSb, whose gaps reach 2.2 eV, it fell short of all 14 measured coefficients, typically by a third."}, "notes": ["BoltzTraP2 interpolated the bands from 355 k-points that symmetry leaves distinct, and misses further points near the edges by about 1 meV.", "Each mass is that of one parabolic band with as many holes and the same conductivity or Seebeck coefficient.", "The values without an axis are for grains of all orientations side by side.", "While one sign of carrier conducts, the coefficient depends on how the relaxation time changes with energy, and not on its length. The second set of values has scattering in proportion to the density of states, which in doped crystals missed measurements by more, nearly always falling short, and sometimes had the wrong sign.", "Doping only moves the Fermi level in the static crystal's bands, which is crude at 10²¹ per cm³. Phonon drag and polarons are left out, and whether the crystal can be so doped or so heated isn't calculated.", "The remaining notes are on the crystal's structure and ground state.", "r²SCAN+rVV10 puts Cu's and Ag's filled d levels too high, so such a compound's gap is typically 0.6 to 1.1 eV too narrow, and can close."], "caution": "Some of these results are doubtful; see the notes after them.", "values": {"net_doping_per_cm3": [1e+18, 1e+19, 1e+20, 1e+21], "seebeck_coefficient_microvolt_per_K": {"300 K": [626, 437, 284, 139], "600 K": [768, 570, 374, 183], "900 K": [802, 603, 405, 207]}, "seebeck_coefficient_with_scattering_by_density_of_states_microvolt_per_K": {"300 K": [396, 205, 48, 43], "600 K": [589, 392, 203, 81], "900 K": [686, 488, 294, 131]}, "seebeck_coefficient_by_axis_microvolt_per_K": {"a": {"300 K": [621, 432, 280, 135], "600 K": [764, 566, 370, 180], "900 K": [799, 601, 403, 205]}, "c": {"300 K": [642, 452, 295, 150], "600 K": [779, 580, 384, 191], "900 K": [808, 610, 412, 213]}}, "conductivity_over_relaxation_time_1e18_per_ohm_m_s": {"300 K": [0.026, 0.25, 2.2, 19], "600 K": [0.017, 0.17, 1.7, 15], "900 K": [0.013, 0.13, 1.3, 12]}, "conductivity_over_relaxation_time_by_axis_1e18_per_ohm_m_s": {"a": {"300 K": [0.03, 0.29, 2.6, 21], "600 K": [0.019, 0.19, 1.9, 17], "900 K": [0.015, 0.15, 1.5, 13]}, "c": {"300 K": [0.018, 0.18, 1.6, 14], "600 K": [0.013, 0.13, 1.3, 12], "900 K": [0.011, 0.11, 1.1, 10]}}, "fermi_level_below_the_valence_band_top_eV": {"300 K": [-0.09, -0.03, 0.04, 0.12], "600 K": [-0.29, -0.17, -0.05, 0.08], "900 K": [-0.52, -0.34, -0.16, 0.03]}, "conductivity_mass_in_electron_masses": {"300 K": [1.1, 1.1, 1.3, 1.5], "600 K": [1.7, 1.7, 1.7, 1.9], "900 K": [2.1, 2.1, 2.1, 2.3]}, "seebeck_mass_in_electron_masses": {"300 K": [2.8, 3.0, 4.1, 5.5], "600 K": [4.2, 4.2, 4.2, 4.1], "900 K": [3.6, 3.6, 3.6, 3.4]}, "highest_power_factor_over_relaxation_time_1e10_W_per_m_K2_s": {"300 K": 37, "600 K": 51, "900 K": 53}, "doping_at_that_power_factor_per_cm3": {"300 K": 9e+20, "600 K": 1e+21, "900 K": 1e+21}, "seebeck_coefficient_at_that_power_factor_microvolt_per_K": {"300 K": 150, "600 K": 183, "900 K": 207}, "gap_of_these_bands_eV": 2.38}, "structure": {"cell": {"a": 5.79, "c": 10.365}, "sites": [["Ag", "2a", 0, 0, 0], ["Al", "2c", 0, 0.5, 0.25], ["Ge", "2b", 0, 0, 0.5], ["Se", "8g", 0.223, 0.2377, 0.6389]], "relaxed_in": "r²SCAN+rVV10", "starting_structure": "a calculated one, made by putting other elements into a structure from the Materials Project or the Crystallography Open Database and relaxing it with the learned potential PET-OMat"}, "ground_state": {"method": "r²SCAN+rVV10", "program": "dft", "energy_above_hull_meV_per_atom": 0, "magnetic_order": "none"}, "notes_on_the_results": {"notes": ["The bands are r²SCAN's, corrected by a fit to HSE06's own levels at 37 k-points. Near the edges the fit misses a point that is left out of it by about 3 meV, on average.", "The bands have a gap of 2.38 eV, against a gap of 1.81 eV in r²SCAN with spin–orbit coupling.", "Within 0.3 eV of their top, the valence bands have maxima at Γ (one valley), at a point near k = (0.04, 0.64, 0.01) (4 valleys, in one spin–orbit branch, 0.06 eV lower), at a point near k = (0.06, 0.64, 0) (4 valleys, in one spin–orbit branch, 0.10 eV lower) and at Γ (one valley, 0.12 eV lower). Here k is in the reciprocal axes of the conventional cell. Valleys with a barrier of under 15 meV between them count as one. Where the coupling parts the spins, a valley that is named for a point may lie beside it.", "The highest power factor is sought among the dopings of 10¹⁷ to 10²¹ per cm³ that give the coefficient the carriers' own sign, and leave the Fermi level within 0.5 eV of the gap. At 600 and 900 K it is still rising at one of those limits."]}, "run_times": {"this_property": ["r²SCAN single point, 2 runs (7 atoms): 7 s (4×4×4 k-mesh) and 15 s (245 k-points) on 4 vCPUs (AMD EPYC).", "r²SCAN single point with band energies, 2 runs (7 atoms, 4×4×4 k-mesh): 11 s (bands at 22 k-points) and 17 s (bands at 63 k-points) on 4 vCPUs (AMD EPYC).", "r²SCAN+SOC single point with band energies, 5 runs (7 atoms, 4×4×4 k-mesh): from 15 s (bands at 39 k-points) to 32 s (bands at 112 k-points) on 16 vCPUs (AMD EPYC), summing to 2.0 min.", "r²SCAN+SOC single point with band energies, 3 runs (7 atoms, 4×4×4 k-mesh): from 17 s (bands at 6 k-points) to 23 s (bands at 4 k-points) on 4 vCPUs (AMD EPYC), summing to 62 s.", "Gaussian-process model of a hybrid's correction to the bands, 3 runs: 1 to 2 s each on 4 vCPUs (Intel Xeon), summing to 5 s.", "HSE06+SOC single point with band energies, 2 runs (7 atoms, 3×3×3 k-mesh, light settings): 85 s (bands at 13 k-points) and 2.1 min (bands at 18 k-points) on 16 vCPUs (AMD EPYC).", "BoltzTraP2, band interpolation and Boltzmann transport (7 atoms, 12 bands, 355 irreducible k-points): 20 s on 4 vCPUs (Intel Xeon).", "BoltzTraP2, band interpolation and search for valleys (7 atoms, 12 bands, 355 irreducible k-points): 14 s on 4 vCPUs (Intel Xeon).", "Together these used 98 vCPU-minutes."]}}